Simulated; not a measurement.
{"formula": "NbMoFe4", "space_group": "F-43m", "property": "plasma frequency and Fermi velocity", "method": {"name": "r²SCAN", "program": "The DFT code and BoltzTraP2 26.3.1", "known_error": "In our tests on 28 metals, its plasma frequencies missed the measured ones by 13% in the median and were mostly too high, most of all in the magnets Fe and FeSn, at 1.7 and 2.6 times the measured."}, "notes": ["BoltzTraP2 interpolated the bands from 104 irreducible k-points. The sums over the Fermi surface are at 300 K, without spin–orbit coupling. The plasma frequency is Drude's, unscreened. All electrons are taken to have one mean free path λ, which isn't calculated. Correlations that make electrons heavier are left out.", "These are the figures of the magnetic order that is given, and can change much with that order.", "The remaining notes are on the crystal's structure and ground state.", "r²SCAN puts the magnetic metals Cr, Fe and Co too low in energy beside many of their compounds, so one that has been made can seem unstable, most of all where that element is among its competing phases.", "r²SCAN can give a metal moments that are too large, or that the real one lacks, and can choose the wrong order."], "values": {"plasma_frequency_eV": 3.24, "rms_fermi_velocity_1e5_m_per_s": 2.78, "resistivity_times_mean_free_path_1e-16_ohm_m2": 14.0, "spin_polarisation_of_current_percent": -34}, "structure": {"cell": {"a": 6.839}, "sites": [["Nb", "4a", 0, 0, 0], ["Mo", "4c", 0.25, 0.25, 0.25], ["Fe", "16e", 0.6247, 0.6247, 0.6247]], "relaxed_in": "r²SCAN", "starting_structure": "a calculated one from the Alexandria database"}, "ground_state": {"method": "r²SCAN", "program": "dft", "energy_above_hull_meV_per_atom": 88, "magnetic_order": "ferromagnetic"}, "notes_on_the_results": {"notes": ["The mean plasma frequency is 1.86 eV for the majority spin and 2.65 eV for the minority spin, which add in squares. In these sums the two spins have 0.39 and 0.30 states per eV and atom, with root-mean-square velocities of 2.12 and 3.46 × 10⁵ m/s. With one relaxation time, the current's spin polarisation is 34%, in favour of the minority spin."]}, "run_times": {"this_property": ["r²SCAN single point with band energies, 2 runs (6 atoms, 10×10×10 k-mesh, spin-polarised): 20 s (bands at 45 k-points) and 23 s (bands at 104 k-points) on 4 vCPUs (AMD EPYC).", "r²SCAN single point with band energies (6 atoms, 10×10×10 k-mesh, bands at 320 k-points, spin-polarised): 19 s on 16 vCPUs (AMD EPYC).", "BoltzTraP2, band interpolation and Boltzmann transport, 2 runs (6 atoms, 9 bands): 5 s (45 irreducible k-points) and 5 s (104 irreducible k-points) on 4 vCPUs (AMD EPYC).", "Together these used 8.6 vCPU-minutes."]}}